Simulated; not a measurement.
{"formula": "RhPt3Zn4", "space_group": "P4/mmm", "property": "plasma frequency and Fermi velocity", "method": {"name": "r²SCAN", "program": "The DFT code and BoltzTraP2 26.3.1", "known_error": "In our tests on 28 metals, its plasma frequencies missed the measured ones by 13% in the median and were mostly too high, most of all in the magnets Fe and FeSn, at 1.7 and 2.6 times the measured."}, "notes": ["BoltzTraP2 interpolated the bands from 180 irreducible k-points. The sums over the Fermi surface are at 300 K, without spin–orbit coupling. The plasma frequency is Drude's, unscreened. All electrons are taken to have one mean free path λ, which isn't calculated. Correlations that make electrons heavier are left out."], "structure": {"cell": {"a": 4.284, "c": 6.039}, "sites": [["Rh", "1a", 0, 0, 0], ["Pt", "1b", 0, 0, 0.5], ["Pt", "1c", 0.5, 0.5, 0], ["Pt", "1d", 0.5, 0.5, 0.5], ["Zn", "4i", 0, 0.5, 0.2457]], "relaxed_in": "r²SCAN", "starting_structure": "a calculated one from the Alexandria database"}, "values": {"plasma_frequency_eV": 5.63, "rms_fermi_velocity_1e5_m_per_s": 9.34, "resistivity_times_mean_free_path_1e-16_ohm_m2": 16.2, "lowest_plasma_frequency_eV": 5.33, "highest_plasma_frequency_eV": 5.77, "resistivity_times_mean_free_path_along_best_axis_1e-16_ohm_m2": 14.8, "resistivity_times_mean_free_path_along_worst_axis_1e-16_ohm_m2": 19.7}, "ground_state": {"method": "r²SCAN", "program": "dft", "energy_above_hull_meV_per_atom": 14, "magnetic_order": "none"}, "notes_on_the_results": {"notes": ["The plasma frequency is 5.77 eV in the ab plane and 5.33 along c, with a root mean square of 5.63. On their own k-mesh, these sums have 0.19 states per eV and atom at the Fermi level.", "The resistivity times λ is 14.8 × 10⁻¹⁶ Ω m² in the ab plane and 19.7 along c, with a harmonic mean of 16.2."]}, "run_times": {"this_property": ["r²SCAN single point with band energies, 2 runs (8 atoms, 392 k-points): 10 s (bands at 180 k-points) and 15 s (bands at 75 k-points) on 4 vCPUs (AMD EPYC).", "r²SCAN single point with band energies (8 atoms, 392 k-points, bands at 320 k-points): 12 s on 16 vCPUs (AMD EPYC).", "BoltzTraP2, band interpolation and Boltzmann transport, 2 runs (8 atoms, 7 bands): 13 s (75 irreducible k-points) and 13 s (180 irreducible k-points) on 4 vCPUs (AMD EPYC).", "Together these used 6.6 vCPU-minutes."]}}